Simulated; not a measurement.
{"formula": "Ba(SCN)Cl", "space_group": "P2_1/m", "property": "elastic stiffness", "method": {"name": "r²SCAN, from the stresses under strains of about 1% with the atoms relaxed, at 0 K", "program": "dft", "known_error": "In our tests of r²SCAN on semiconductors and insulators without moments, the bulk modulus was typically 6% from the measured one (167 crystals), and the shear modulus 4%, mostly too high (57)."}, "notes": ["The constants are the independent ones, in Voigt's notation, with x along a and y in the plane of a and b.", "The first three moduli are a polycrystal's, as Hill's means of Reuss's and Voigt's bounds, and they give the sound speeds and the Debye temperature. The hydrostatic bulk modulus is a single crystal's, in the limit of zero pressure. The minimum conductivity is Cahill's estimate of what vibrations alone would carry in the same solid fully disordered, at high temperature, and isn't the crystal's.", "An elastically stable crystal can still have unstable vibrations.", "The remaining notes are on the crystal's structure and ground state.", "The gap in r²SCAN is typically 20 to 30% too narrow, by our tests."], "values": {"bulk_modulus_GPa": 29.6, "shear_modulus_GPa": 13.6, "young_modulus_GPa": 35.4, "poisson_ratio": 0.3, "elastically_stable": true, "elastic_constants_GPa": {"C11": 74.1, "C12": 23.6, "C13": 21.1, "C22": 46.9, "C23": 21.7, "C33": 30.7, "C44": 17.0, "C55": 13.9, "C66": 13.7, "C15": -7.8, "C25": 0.2, "C35": 0.5, "C46": 1.1}, "density_g_per_cm3": 3.26, "hydrostatic_bulk_modulus_GPa": 27.6, "bulk_modulus_bounds_GPa": [27.6, 31.6], "shear_modulus_bounds_GPa": [12.6, 14.6], "universal_anisotropy_index": 0.96, "bulk_over_shear_modulus": 2.18, "young_moduli_along_x_y_z_GPa": [52.5, 30.2, 18.8], "linear_compressibilities_along_x_y_z_per_TPa": [4.26, 8.12, 23.9], "longitudinal_sound_speed_km_per_s": 3.83, "transverse_sound_speed_km_per_s": 2.04, "mean_sound_speed_km_per_s": 2.28, "debye_temperature_K": 237, "minimum_lattice_thermal_conductivity_W_per_m_K": 0.54}, "structure": {"cell": {"a": 5.885, "b": 4.647, "c": 8.723, "beta": 99.24}, "sites": [["Ba", "2e", 0.2101, 0.25, 0.3007], ["C", "2e", 0.3965, 0.25, 0.8461], ["N", "2e", 0.5806, 0.25, 0.8102], ["S", "2e", 0.1413, 0.25, 0.8959], ["Cl", "2e", 0.7472, 0.25, 0.4494]], "relaxed_in": "r²SCAN", "starting_structure": "a measured one from the Crystallography Open Database"}, "ground_state": {"method": "r²SCAN", "program": "dft", "energy_above_hull_meV_per_atom": 80, "magnetic_order": "none"}, "run_times": {"this_property": ["r²SCAN relaxation in a fixed cell for the elastic constants, 9 runs (10 atoms, 80 k-points): from 9 s (4 steps) to 13 s (6 steps) on 16 vCPUs (AMD EPYC), summing to 99 s."]}}